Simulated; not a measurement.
{"film": "amorphous In–Ga–Zn oxide (In:Ga:Zn = 2:1:1)", "defect": "an oxygen vacancy", "series": "Oxygen vacancies in amorphous In–Ga–Zn oxide (In:Ga:Zn = 2:1:1), from site to site", "method": "Plane-wave PAW DFT in our DFT code, at the one k-point (¼, ¼, ¼) and at the film's own fixed lattice. r²SCAN found the structures, with the middle of a smooth cutoff at 330 eV in the searches and then at 540 eV. HSE06, DD-PBE0 and HISS are single points at those structures, at 510 eV. DD-PBE0 has 1/ε∞ = 0.267 of exact exchange, by the film's calculated ε∞, and HISS is a double range-separated hybrid. An even number of electrons was relaxed without spin, and then tested for a lower magnetic state in r²SCAN, but in the hybrids only at saddles with a narrow gap. \"HSE06, relaxed\" is no single point, but has each structure converged again in HSE06. At each charge DFT relaxed starting structures about the site, and for a full shell that stayed there a learned potential proposed more. The lowest form at the site was taken, which needn't be the lowest in the cell. Where hops were searched, it then settled, step by step, into any lower minimum that it reaches with its electrons kept, either over less than 0.2 eV or, if that minimum is no hop away, by a way no higher than its lowest hop. Values are for the settled form unless they say otherwise. A vacancy lies at that O site of the perfect film which is left over when all O are matched to those by the least movement, so it can move while trapped electrons stay on some of the same metals. An ionised one often settles at another site, and its main level then includes that move. Annealing, which wasn't done, would let an ionised one find lower sites and the glass close up further about it, and so raise its levels. A formation energy has the Fermi level at the conduction edge, counts O from ½O₂ and H from ½H₂ at rest, and has Kumagai and Oba's correction for a charge's images. A level (q/q′) is the Fermi level at which those charges tie. Levels are counted from the same method's conduction edge in the perfect cell, with its atoms at rest, so a negative one is in the gap and a positive one in the band. That edge is at Γ, from a 2×2×2 mesh. Electrons that spread over more than a quarter of the atoms are the band's, and give no value. Atoms' shares and charges, lengths and harmonic wavenumbers are r²SCAN's. A free energy adds the ideal gas and three modes for each atom that comes or goes, and no other change in the film's vibrations or edges. To see whether the glass itself had relaxed, each full shell's form was undone, with any missing O put back in the best of up to 25 holes. A form one hop away wasn't, and may include such a gain. It's the end of one of the lowest few hops, and others may end lower. In, Ga and Zn count as bonded to O within 2.65, 2.35 and 2.5 Å, and to H within 2.45, 2.2 and 2.25. A bond to O is broken or made if it passes that by 0.15 Å on both sides. Coordinates are in Å from the O, the vacant site, the H or the middle of two H.", "film's_making": "The film is modelled by 8 cubic, periodic and stoichiometric cells of 171 atoms, with no surface and no hydrogen of their own. A learned potential cooled each from a melt, at 10 K/ps from 1,900 to 700 K, at no pressure. r²SCAN relaxed the cells to zero pressure, though a cube keeps a shear stress of about 1 GPa, and aged them: it put a vacancy (neutral, and +2) or a proton at each O, or a hydride beside each metal atom, relaxed, undid that and relaxed again, and kept any form that was over 0.04 eV lower with no O–O or metal–metal bond. A wider search can still find lower ones. A sputtered or ALD film isn't made so, and its structure may differ.", "known_errors": "At 34 sites r²SCAN's search was repeated with twice the effort and another seed. Of their 60 forms, 49 kept their energy within 0.05 eV. Seven came out lower, by up to 0.4 eV (about 30% of r²SCAN's gap), and four higher, by up to 0.75. Forms in five compositions were relaxed again in cells eight times as large, in r²SCAN at the lower cutoff and with no new search. Some bare vacancies then gave their electrons to the band, and fell by 0.4 to 1.5 eV (30% of r²SCAN's gap or more), so the small cell can hold forms that a film wouldn't. They were all three neutral ones whose filled level lay within 0.3 eV of the conduction edge, three of 13 from there to 0.7, and seven of nine at +1 within 0.6, but none of 13 deeper forms. With electrons kept at the defect, 39 levels moved by 0.05 eV (root mean square; 4% of that gap), and 81 formation energies by 0.06, but 20 others, in which more than five atoms move over 0.5 Å, by 0.18 (15%). At the same structures, 16 r²SCAN levels differed in VASP by 0.04 eV, and 40 formation energies by 0.07 (root mean squares; 3 and 5% of the gap). From each method's conduction edge, 29 levels lay on average 0.57 eV higher in r²SCAN than in the RPA with G₀W₀'s edge, and 0.40 higher in HSE06 (19 and 14% of G₀W₀'s gap). DD-PBE0's and HISS's differed from the RPA's by 2 and 5% of it (root mean squares), though their gaps are 17% wider. Where the ionised vacancy barely stays at its site, how far it settles depends on the search. ", "lab_check": "We found no measured thermodynamic level or formation energy of this defect in an amorphous film, so those and their trends with composition are unchecked. In crystalline ZnO, each method makes the vacancy deep, with no stable +1 charge, as is observed. Its filled level's depth there was 32% (1.0 eV) less than its absorption peak's energy in HSE06, which misses our bar of 0.8 eV, and 9 to 11% less in DD-PBE0 and HISS. With no bar set, 53 neutral vacancies' filled levels in amorphous InGaZnO₄ were compared with the mean optical depths of states in two sorts of transistor, which were put down to vacancies only by comparison with DFT. On average HSE06's were 17 and 31% too shallow, DD-PBE0's 36 and 13% too deep, and HISS's within 15%. HSE06's gap of amorphous InGaZnO₄ is 21% under measured ones, and DD-PBE0's and HISS's are 8 to 9% over.", "cell": {"atoms": "In36 Ga18 Zn18 O99", "side_Å": 13.07, "film's_density_g/cm³": 6.1}, "site": "cell 1, site 144 (In3Zn), an O that was chosen at random, apart from its cell's others", "that_O_in_the_perfect_film": {"its_metals_(and_how_many_O_each_has)": "Zn at 1.97 Å (4 O), In at 2.13 Å (5 O), In at 2.19 Å (5 O), In at 2.22 Å (5 O)", "Bader_charge_e": -1.29, "electron's_potential_energy_over_the_mean_at_O_eV": -0.47, "atoms_within_3.5_Å_xyz": "O 0.00 0.00 0.00; Zn 0.62 0.77 -1.71; In -1.95 -0.73 -0.43; In -0.76 1.55 1.35; In 1.60 -1.36 0.72; O -1.99 -0.01 2.03; O 0.99 2.66 1.17; O 0.58 -0.67 -2.98; O 0.54 -1.85 2.48; O -0.93 1.79 -2.47; O 2.25 1.77 -1.51; O 2.84 -1.27 -1.06; O -1.99 -2.62 0.22; O 2.90 -0.05 1.72; O 1.05 -3.28 -0.26; O -1.66 3.03 0.17; O -2.26 -1.01 -2.46; O -3.43 0.67 0.04"}, "cell's_gap_eV": {"r²SCAN": 1.39, "HSE06": 2.46, "DD-PBE0": 3.31, "HISS": 3.38, "HSE06, relaxed": 2.52}, "calculated_static_permittivity_in_the_correction": 13.8, "charges": [{"charge": "+2", "starting_structures": "31, of which 12 went to another place or bonding", "has_settled_at_another_O_site": {"its_metals_(and_how_many_O_each_has)": "Ga at 1.92 Å (5 O), Zn at 1.95 Å (4 O), In at 2.10 Å (5 O), In at 2.56 Å (5 O)", "Bader_charge_e": -1.3, "electron's_potential_energy_over_the_mean_at_O_eV": 0.11}, "from_the_chosen_site_Å": 2.84, "film's_change": {"furthest_move": "O by 2.80 Å", "move_over_0.5_Å": "4 O and 1 Zn", "bonds_broken": "3 In–O, 1 Ga–O and 1 Zn–O", "bonds_made": "4 In–O, 1 Ga–O and 2 Zn–O"}, "atoms_within_3.5_Å_xyz": "O -0.79 0.60 -1.27; In 1.11 1.63 -0.83; Ga -2.34 0.58 -0.23; In 0.05 -0.80 -2.56; Zn 1.02 -1.94 1.60; O 1.94 0.02 -2.00; O 1.29 2.37 1.17; O 0.08 -2.52 -1.57; O -0.71 -2.61 1.49; O 0.67 -0.47 2.98; O -2.77 -1.38 -0.39; O 2.53 -1.86 0.38; O -1.74 2.64 0.20; O -3.00 0.65 1.51; In -1.43 -3.15 -0.31; Zn 1.27 1.42 2.91", "formation_energy_eV": {"r²SCAN": 2.78, "HSE06": 2.9, "DD-PBE0": 3.65, "HISS": 3.86, "HSE06, relaxed": 2.97}, "of_which_the_images'_correction_in_r²SCAN_eV": 0.35, "a_lower_form_one_hop_away": {"hop": "the vacancy moves", "barrier_in_r²SCAN_eV": 0.82, "formation_energy_eV": {"r²SCAN": 2.57, "HSE06": 2.73, "DD-PBE0": 3.49, "HISS": 3.7, "HSE06, relaxed": 2.8}}, "formation_energy_at_the_chosen_site,_before_it_settles_eV": {"r²SCAN": 4.47, "HSE06": 4.65, "DD-PBE0": 5.43, "HISS": 5.8, "HSE06, relaxed": 4.72}}, {"charge": "+1", "starting_structures": "3, of which 1 gave electrons to the conduction band", "trapped_electrons": {"of_the_highest_filled_level": "In with 4 O has 20% (and gains 0.40 e), Zn with 3 O has 14% (and gains 0.22 e), In with 4 O has 6% (and gains 0.13 e)", "closest_of_those_metals": "In–Zn at 2.97 Å, against 3.24 in the perfect film"}, "film's_change": {"furthest_move": "In by 0.43 Å"}, "trapped_electrons'_Kohn–Sham_level_eV": {"r²SCAN": -0.91, "HSE06": -1.55, "DD-PBE0": -2.35, "HISS": -2.18, "HSE06, relaxed": -1.48}, "formation_energy_eV": {"r²SCAN": 4.43, "HSE06": 4.49, "DD-PBE0": 4.91, "HISS": 5.34, "HSE06, relaxed": 4.52}, "of_which_the_images'_correction_in_r²SCAN_eV": 0.11}, {"charge": "0", "starting_structures": "31", "trapped_electrons": {"of_the_highest_filled_level": "In with 3 O has 15% (and gains 0.61 e), Zn with 3 O has 14% (and gains 0.39 e), In with 4 O has 7% (and gains 0.22 e)", "closest_of_those_metals": "In–Zn at 2.67 Å, against 3.24 in the perfect film"}, "film's_change": {"furthest_move": "In by 0.37 Å"}, "atoms_within_3.5_Å_xyz": "Zn 0.46 0.70 -1.48; In -1.66 -0.59 -0.50; In -0.83 1.61 1.28; In 1.87 -1.59 0.82; O -1.91 0.02 2.10; O 0.55 -0.66 -2.86; O 0.97 2.62 1.21; O 2.13 1.70 -1.44; O -1.90 -2.51 0.14; O 0.57 -1.89 2.46; O 2.88 -1.31 -1.04; O -0.80 1.83 -2.69; O 2.91 -0.04 1.75; O -3.37 0.61 0.06; Zn 1.41 -2.36 -2.15", "trapped_electrons'_Kohn–Sham_level_eV": {"r²SCAN": -0.86, "HSE06": -1.52, "DD-PBE0": -2.31, "HISS": -2.09, "HSE06, relaxed": -1.52}, "formation_energy_eV": {"r²SCAN": 3.85, "HSE06": 3.63, "DD-PBE0": 3.68, "HISS": 4.09, "HSE06, relaxed": 3.62}}], "level_(+2/0)_from_the_conduction_edge_eV": {"r²SCAN": 0.53, "HSE06": 0.37, "DD-PBE0": 0.01, "HISS": 0.11, "HSE06, relaxed": 0.33}, "that_level_with_the_lower_forms_one_hop_away_eV": {"r²SCAN": 0.64, "HSE06": 0.45, "DD-PBE0": 0.09, "HISS": 0.19, "HSE06, relaxed": 0.41}, "stable_charge_at_the_conduction_edge,_before_any_hop": {"r²SCAN": "+2", "HSE06": "+2", "DD-PBE0": "+2", "HISS": "+2", "HSE06, relaxed": "+2"}, "those_methods_agree_on_it": true, "levels_with_every_charge_at_the_chosen_site_eV": {"(+2/0)": {"r²SCAN": -0.31, "HSE06": -0.51, "DD-PBE0": -0.88, "HISS": -0.86, "HSE06, relaxed": -0.55}, "(+2/+1)": {"r²SCAN": -0.04, "HSE06": -0.16, "DD-PBE0": -0.52, "HISS": -0.46, "HSE06, relaxed": -0.2}, "(+1/0)": {"r²SCAN": -0.58, "HSE06": -0.86, "DD-PBE0": -1.24, "HISS": -1.26, "HSE06, relaxed": -0.89}}, "correlation_energy_U_there,_the_second_electron's_level_less_the_first's_eV": {"r²SCAN": -0.54, "HSE06": -0.7, "DD-PBE0": -0.72, "HISS": -0.8, "HSE06, relaxed": -0.69}, "note_on_the_runs": "A run of rough relaxations has up to four, with the time of all and the steps of the longest.", "run_times": ["rough r²SCAN relaxations of a search, in our DFT code, 23 runs (170 to 171 atoms): 64 to 505 s each on 8 vCPUs (AMD EPYC).", "relaxations with a learned potential, and not DFT, 2 runs (170 atoms): 7 s each on one shared H100.", "r²SCAN relaxation and single point, in our DFT code, 4 runs (170 atoms): 141 to 391 s each on 8 vCPUs (AMD EPYC).", "single points in HSE06, DD-PBE0, HISS, with the search for lower states, in our DFT code (170 atoms): 42 s on one H100.", "HSE06 relaxation and single point, in our DFT code (170 atoms): 32 s on one H100.", "rough r²SCAN relaxations of a search, in our DFT code, 7 runs (171 atoms): 316 to 1,368 s each on 4 vCPUs (AMD EPYC, Intel Xeon).", "single points in HSE06, DD-PBE0, HISS, with the search for lower states, in our DFT code, 4 runs (170 to 171 atoms): 39 to 140 s each on one H200.", "HSE06 relaxation and single point, in our DFT code, 4 runs (170 to 171 atoms): 21 to 65 s each on one H200.", "the molecule O₂ in each method, in our DFT code (2 atoms): 291 s on 8 vCPUs (AMD EPYC).", "r²SCAN force constants by finite differences, in our DFT code (171 atoms): 272 s on 8 vCPUs (AMD EPYC).", "r²SCAN relaxation and single point, in our DFT code (171 atoms): 13 s on one H200.", "single points in r²SCAN, HSE06, DD-PBE0, HISS, with the search for lower states, in our DFT code (171 atoms): 138 s on one H200.", "single points in HSE06, with the search for lower states, in our DFT code (171 atoms): 36 s on one H200."]}